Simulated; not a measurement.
{"formula": "Ba5Ru2O10", "space_group": "P6_3/mmc", "property": "barrier to an ion's migration", "of": {"ion": "O", "charge": -2, "mechanism": "interstitial", "path": "the easiest"}, "method": {"name": "a search for hops in the learned potential PET-OMat, which gave no path to be calculated in r²SCAN", "program": "UPET 0.3.1 and ASE 3.30", "known_error": "For insulators' own interstitials we have compared only four barriers with measurements, and plain r²SCAN was 0.2 to 0.4 eV too low for F in three fluorites, and 0.06 for Ag in AgBr; none of those tests was on a magnet."}, "notes": ["Within one search, any second potential only recalculates the energies, with no atom moved, and its figures aren't given here.", "The remaining notes are on the crystal's structure and ground state.", "A real form can lie above another if it is made at high pressure or temperature. DFT can also misrank two forms, as r²SCAN puts rutile above anatase, and hcp Co above bcc.", "r²SCAN can choose the wrong magnetic order, or give one to a crystal that really has none."], "caution": "Some of these results are doubtful; see the notes after them.", "structure": {"cell": {"a": 5.969, "c": 17.891}, "sites": [["Ba", "2c", "1/3", "2/3", 0.25], ["Ba", "4e", 0, 0, 0.1355], ["Ba", "4f", "1/3", "2/3", 0.0155], ["Ru", "4f", "1/3", "2/3", 0.6733], ["O", "2a", 0, 0, 0], ["O", "6h", 0.813, 0.626, 0.25], ["O", "12k", 0.4878, 0.9756, 0.6165]], "relaxed_in": "r²SCAN", "starting_structure": "a measured one from the Crystallography Open Database"}, "values": {"barrier_eV": null}, "ground_state": {"method": "r²SCAN", "program": "dft", "energy_above_hull_meV_per_atom": 9, "magnetic_order": "antiferromagnetic"}, "notes_on_the_results": {"notes": ["No barrier is given, since the perfect crystal is unstable in the learned potential PET-OMat: relaxed from small random shifts, its atoms end up to 0.8 Å from their sites, and its energy falls by 12 meV per atom, which is too far for the search to follow hops between those sites. That rests on structures that the potential relaxed and DFT didn't.", "The remaining notes are on the crystal's structure and ground state.", "The crystal lies 9 meV per atom above another structure of this formula, one built by analogy with a form of Ba₅Nb₂O₁₀, in space group C222_1.", "Without a U, the gap in r²SCAN of a compound with moments on an open d shell can be several times too narrow.", "The ground state leaves out spin–orbit coupling, which is strong on Ru, and can change or remove the moments, and with them the order and any gap."]}, "run_times": {"this_property": ["The learned potential PET-OMat, relaxations and nudged elastic bands for an interstitial's hops, unfinished (137 atoms): 51 s on 16 vCPUs (AMD EPYC)."]}}